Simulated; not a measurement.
{"formula": "Sn2P2O7", "space_group": "P2_1/c", "property": "shifts of the vibrations at Γ with pressure", "method": {"name": "harmonic modes at Γ, from force constants by perturbation theory in r²SCAN, in cells with 2% less and more volume, with the shape and atoms relaxed", "program": "The DFT code, with our own scripts for the modes and their slopes", "known_error": "In our tests on 14 insulators without moments, half of 62 measured slopes, all under 10 cm⁻¹ per GPa, were met within 0.4, and nine in ten within 1.1."}, "notes": ["A Grüneisen parameter is −d ln ν/d ln V, and a slope is that times the frequency over the bulk modulus, both at zero pressure and 0 K.", "A line whose frequency is imaginary or zero is given no shift.", "Under 50 cm⁻¹ neither a Grüneisen parameter nor a slope counts as a value, since a small error in the forces can change them much.", "In our tests, two codes' Grüneisen parameters differed by up to 0.15 for lines above 170 cm⁻¹, and mostly by up to 0.4 for those from 90 to 150, and none under 90 was compared. For a line near 90 cm⁻¹ that pressure softens fast, they were −5.9 and −4.4.", "Polar modes are taken at their transverse frequencies.", "The cell's angles change too, so the axes' changes needn't add up to the volume's.", "A negative frequency is an imaginary one.", "The values leave out spin–orbit coupling.", "The remaining notes are on the crystal's structure and ground state.", "The gap in r²SCAN is typically 20 to 30% too narrow, by our tests."], "caution": "Some of these results are doubtful; see the notes after them.", "structure": {"cell": {"a": 5.227, "b": 9.661, "c": 7.443, "beta": 115.21}, "sites": [["Sn", "4e", 0.3535, 0.1178, 0.6408], ["P", "4e", 0.116, 0.6079, 0.3917], ["O", "2a", 0, 0, 0], ["O", "4e", 0.0846, 0.2302, 0.171], ["O", "4e", 0.1033, 0.5367, 0.2047], ["O", "4e", 0.4147, 0.6454, 0.5359]], "relaxed_in": "r²SCAN", "starting_structure": "a calculated one from the Materials Project"}, "values": {"highest_mode_slope_cm-1_per_GPa": null, "highest_mode_gruneisen_parameter": null, "least_gruneisen_parameter_of_modes_from_50_cm-1": null, "modes": [{"frequency_cm-1": -88, "symmetry": "Bu", "allowed_in": "infrared", "gruneisen_parameter": null, "slope_cm-1_per_GPa": null, "kinetic_energy_and_motion": "O 98%; bends P₂O₇ groups"}, {"frequency_cm-1": -70, "symmetry": "Au", "allowed_in": "infrared", "gruneisen_parameter": null, "slope_cm-1_per_GPa": null, "kinetic_energy_and_motion": "O 78%, Sn 20%; bends P₂O₇ groups"}, {"frequency_cm-1": -10, "symmetry": "Au", "allowed_in": "infrared", "gruneisen_parameter": null, "slope_cm-1_per_GPa": null, "kinetic_energy_and_motion": "O 82%, Sn 18%; bends P₂O₇ groups"}, {"frequency_cm-1": 24, "symmetry": "Bu", "allowed_in": "infrared", "gruneisen_parameter": null, "slope_cm-1_per_GPa": null, "kinetic_energy_and_motion": "O 78%, Sn 15%; bends P₂O₇ groups"}, {"frequency_cm-1": 50, "symmetry": "Au", "allowed_in": "infrared", "gruneisen_parameter": null, "slope_cm-1_per_GPa": null, "kinetic_energy_and_motion": "Sn 43%, O 39%, P 17%"}, {"frequency_cm-1": 67, "symmetry": "Ag", "allowed_in": "Raman", "gruneisen_parameter": null, "slope_cm-1_per_GPa": null, "kinetic_energy_and_motion": "Sn 76%, O 18%"}, {"frequency_cm-1": 77, "symmetry": "Ag", "allowed_in": "Raman", "gruneisen_parameter": null, "slope_cm-1_per_GPa": null, "kinetic_energy_and_motion": "Sn 81%"}, {"frequency_cm-1": 87, "symmetry": "Bg", "allowed_in": "Raman", "gruneisen_parameter": null, "slope_cm-1_per_GPa": null, "kinetic_energy_and_motion": "Sn 71%, O 25%"}, {"frequency_cm-1": 93, "symmetry": "Bg", "allowed_in": "Raman", "gruneisen_parameter": null, "slope_cm-1_per_GPa": null, "kinetic_energy_and_motion": "Sn 80%, O 17%"}, {"frequency_cm-1": 97, "symmetry": "Au", "allowed_in": "infrared", "gruneisen_parameter": null, "slope_cm-1_per_GPa": null, "kinetic_energy_and_motion": "O 53%, Sn 29%, P 18%"}, {"frequency_cm-1": 112, "symmetry": "Ag", "allowed_in": "Raman", "gruneisen_parameter": null, "slope_cm-1_per_GPa": null, "kinetic_energy_and_motion": "Sn 52%, O 45%"}, {"frequency_cm-1": 113, "symmetry": "Bg", "allowed_in": "Raman", "gruneisen_parameter": null, "slope_cm-1_per_GPa": null, "kinetic_energy_and_motion": "Sn 57%, O 39%"}, {"frequency_cm-1": 122, "symmetry": "Bu", "allowed_in": "infrared", "gruneisen_parameter": null, "slope_cm-1_per_GPa": null, "kinetic_energy_and_motion": "O 82%, P 16%"}, {"frequency_cm-1": 125, "symmetry": "Bu", "allowed_in": "infrared", "gruneisen_parameter": null, "slope_cm-1_per_GPa": null, "kinetic_energy_and_motion": "Sn 91%"}, {"frequency_cm-1": 129, "symmetry": "Au", "allowed_in": "infrared", "gruneisen_parameter": null, "slope_cm-1_per_GPa": null, "kinetic_energy_and_motion": "O 84%"}, {"frequency_cm-1": 139, "symmetry": "Bu", "allowed_in": "infrared", "gruneisen_parameter": null, "slope_cm-1_per_GPa": null, "kinetic_energy_and_motion": "O 65%, Sn 19%, P 17%"}, {"frequency_cm-1": 144, "symmetry": "Au", "allowed_in": "infrared", "gruneisen_parameter": null, "slope_cm-1_per_GPa": null, "kinetic_energy_and_motion": "Sn 61%, O 32%"}, {"frequency_cm-1": 154, "symmetry": "Bg", "allowed_in": "Raman", "gruneisen_parameter": null, "slope_cm-1_per_GPa": null, "kinetic_energy_and_motion": "O 60%, Sn 35%; turns P₂O₇ groups"}, {"frequency_cm-1": 159, "symmetry": "Ag", "allowed_in": "Raman", "gruneisen_parameter": null, "slope_cm-1_per_GPa": null, "kinetic_energy_and_motion": "O 56%, Sn 37%; turns P₂O₇ groups"}, {"frequency_cm-1": 178, "symmetry": "Au", "allowed_in": "infrared", "gruneisen_parameter": null, "slope_cm-1_per_GPa": null, "kinetic_energy_and_motion": "O 47%, Sn 43%"}, {"frequency_cm-1": 181, "symmetry": "Bu", "allowed_in": "infrared", "gruneisen_parameter": null, "slope_cm-1_per_GPa": null, "kinetic_energy_and_motion": "O 57%, Sn 30%"}, {"frequency_cm-1": 182, "symmetry": "Bg", "allowed_in": "Raman", "gruneisen_parameter": null, "slope_cm-1_per_GPa": null, "kinetic_energy_and_motion": "O 56%, Sn 33%; turns P₂O₇ groups"}, {"frequency_cm-1": 186, "symmetry": "Ag", "allowed_in": "Raman", "gruneisen_parameter": null, "slope_cm-1_per_GPa": null, "kinetic_energy_and_motion": "O 61%, Sn 30%; turns P₂O₇ groups"}, {"frequency_cm-1": 250, "symmetry": "Au", "allowed_in": "infrared", "gruneisen_parameter": null, "slope_cm-1_per_GPa": null, "kinetic_energy_and_motion": "O 68%, Sn 20%; stretches Sn–O"}, {"frequency_cm-1": 260, "symmetry": "Ag", "allowed_in": "Raman", "gruneisen_parameter": null, "slope_cm-1_per_GPa": null, "kinetic_energy_and_motion": "O 78%, Sn 17%; turns P₂O₇ groups"}, {"frequency_cm-1": 277, "symmetry": "Bg", "allowed_in": "Raman", "gruneisen_parameter": null, "slope_cm-1_per_GPa": null, "kinetic_energy_and_motion": "O 90%; bends P₂O₇ groups"}, {"frequency_cm-1": 286, "symmetry": "Bu", "allowed_in": "infrared", "gruneisen_parameter": null, "slope_cm-1_per_GPa": null, "kinetic_energy_and_motion": "O 66%, Sn 22%; stretches Sn–O"}, {"frequency_cm-1": 299, "symmetry": "Ag", "allowed_in": "Raman", "gruneisen_parameter": null, "slope_cm-1_per_GPa": null, "kinetic_energy_and_motion": "O 84%, P 15%; bends P₂O₇ groups"}, {"frequency_cm-1": 314, "symmetry": "Bg", "allowed_in": "Raman", "gruneisen_parameter": null, "slope_cm-1_per_GPa": null, "kinetic_energy_and_motion": "O 85%; bends P₂O₇ groups"}, {"frequency_cm-1": 315, "symmetry": "Ag", "allowed_in": "Raman", "gruneisen_parameter": null, "slope_cm-1_per_GPa": null, "kinetic_energy_and_motion": "O 91%; bends P₂O₇ groups"}, {"frequency_cm-1": 322, "symmetry": "Bg", "allowed_in": "Raman", "gruneisen_parameter": null, "slope_cm-1_per_GPa": null, "kinetic_energy_and_motion": "O 73%, P 21%"}, {"frequency_cm-1": 354, "symmetry": "Bu", "allowed_in": "infrared", "gruneisen_parameter": null, "slope_cm-1_per_GPa": null, "kinetic_energy_and_motion": "O 100%; bends P₂O₇ groups"}, {"frequency_cm-1": 355, "symmetry": "Ag", "allowed_in": "Raman", "gruneisen_parameter": null, "slope_cm-1_per_GPa": null, "kinetic_energy_and_motion": "O 84%; bends P₂O₇ groups"}, {"frequency_cm-1": 371, "symmetry": "Au", "allowed_in": "infrared", "gruneisen_parameter": null, "slope_cm-1_per_GPa": null, "kinetic_energy_and_motion": "O 99%; bends P₂O₇ groups"}, {"frequency_cm-1": 376, "symmetry": "Bg", "allowed_in": "Raman", "gruneisen_parameter": null, "slope_cm-1_per_GPa": null, "kinetic_energy_and_motion": "O 86%; bends P₂O₇ groups"}, {"frequency_cm-1": 412, "symmetry": "Bu", "allowed_in": "infrared", "gruneisen_parameter": null, "slope_cm-1_per_GPa": null, "kinetic_energy_and_motion": "O 95%; bends P₂O₇ groups"}, {"frequency_cm-1": 424, "symmetry": "Au", "allowed_in": "infrared", "gruneisen_parameter": null, "slope_cm-1_per_GPa": null, "kinetic_energy_and_motion": "O 91%; bends P₂O₇ groups"}, {"frequency_cm-1": 502, "symmetry": "Ag", "allowed_in": "Raman", "gruneisen_parameter": null, "slope_cm-1_per_GPa": null, "kinetic_energy_and_motion": "O 63%, P 36%; bends P₂O₇ groups"}, {"frequency_cm-1": 506, "symmetry": "Bu", "allowed_in": "infrared", "gruneisen_parameter": null, "slope_cm-1_per_GPa": null, "kinetic_energy_and_motion": "O 68%, P 31%; bends P₂O₇ groups"}, {"frequency_cm-1": 506, "symmetry": "Bg", "allowed_in": "Raman", "gruneisen_parameter": null, "slope_cm-1_per_GPa": null, "kinetic_energy_and_motion": "O 66%, P 33%; bends P₂O₇ groups"}, {"frequency_cm-1": 507, "symmetry": "Au", "allowed_in": "infrared", "gruneisen_parameter": null, "slope_cm-1_per_GPa": null, "kinetic_energy_and_motion": "O 67%, P 31%; bends P₂O₇ groups"}, {"frequency_cm-1": 517, "symmetry": "Bu", "allowed_in": "infrared", "gruneisen_parameter": null, "slope_cm-1_per_GPa": null, "kinetic_energy_and_motion": "O 65%, P 34%; bends P₂O₇ groups"}, {"frequency_cm-1": 518, "symmetry": "Au", "allowed_in": "infrared", "gruneisen_parameter": null, "slope_cm-1_per_GPa": null, "kinetic_energy_and_motion": "O 63%, P 37%; bends P₂O₇ groups"}, {"frequency_cm-1": 551, "symmetry": "Ag", "allowed_in": "Raman", "gruneisen_parameter": null, "slope_cm-1_per_GPa": null, "kinetic_energy_and_motion": "O 74%, P 25%; bends P₂O₇ groups"}, {"frequency_cm-1": 554, "symmetry": "Au", "allowed_in": "infrared", "gruneisen_parameter": null, "slope_cm-1_per_GPa": null, "kinetic_energy_and_motion": "O 70%, P 28%; bends P₂O₇ groups"}, {"frequency_cm-1": 555, "symmetry": "Bg", "allowed_in": "Raman", "gruneisen_parameter": null, "slope_cm-1_per_GPa": null, "kinetic_energy_and_motion": "O 72%, P 26%; bends P₂O₇ groups"}, {"frequency_cm-1": 562, "symmetry": "Bu", "allowed_in": "infrared", "gruneisen_parameter": null, "slope_cm-1_per_GPa": null, "kinetic_energy_and_motion": "O 67%, P 31%; bends P₂O₇ groups"}, {"frequency_cm-1": 694, "symmetry": "Ag", "allowed_in": "Raman", "gruneisen_parameter": null, "slope_cm-1_per_GPa": null, "kinetic_energy_and_motion": "P 68%, O 31%; stretches P–O symmetrically"}, {"frequency_cm-1": 697, "symmetry": "Bg", "allowed_in": "Raman", "gruneisen_parameter": null, "slope_cm-1_per_GPa": null, "kinetic_energy_and_motion": "P 67%, O 33%; stretches P–O symmetrically"}, {"frequency_cm-1": 948, "symmetry": "Bu", "allowed_in": "infrared", "gruneisen_parameter": null, "slope_cm-1_per_GPa": null, "kinetic_energy_and_motion": "O 85%, P 15%; stretches P–O"}, {"frequency_cm-1": 954, "symmetry": "Au", "allowed_in": "infrared", "gruneisen_parameter": null, "slope_cm-1_per_GPa": null, "kinetic_energy_and_motion": "O 85%; stretches P–O"}, {"frequency_cm-1": 1039, "symmetry": "Ag", "allowed_in": "Raman", "gruneisen_parameter": null, "slope_cm-1_per_GPa": null, "kinetic_energy_and_motion": "O 64%, P 35%; stretches P–O"}, {"frequency_cm-1": 1045, "symmetry": "Au", "allowed_in": "infrared", "gruneisen_parameter": null, "slope_cm-1_per_GPa": null, "kinetic_energy_and_motion": "O 58%, P 42%; stretches P–O antisymmetrically"}, {"frequency_cm-1": 1050, "symmetry": "Bg", "allowed_in": "Raman", "gruneisen_parameter": null, "slope_cm-1_per_GPa": null, "kinetic_energy_and_motion": "O 80%, P 19%; stretches P–O symmetrically"}, {"frequency_cm-1": 1066, "symmetry": "Ag", "allowed_in": "Raman", "gruneisen_parameter": null, "slope_cm-1_per_GPa": null, "kinetic_energy_and_motion": "O 73%, P 27%; stretches P–O"}, {"frequency_cm-1": 1079, "symmetry": "Bg", "allowed_in": "Raman", "gruneisen_parameter": null, "slope_cm-1_per_GPa": null, "kinetic_energy_and_motion": "O 57%, P 43%; stretches P–O antisymmetrically"}, {"frequency_cm-1": 1086, "symmetry": "Bu", "allowed_in": "infrared", "gruneisen_parameter": null, "slope_cm-1_per_GPa": null, "kinetic_energy_and_motion": "O 66%, P 34%; stretches P–O antisymmetrically"}, {"frequency_cm-1": 1094, "symmetry": "Au", "allowed_in": "infrared", "gruneisen_parameter": null, "slope_cm-1_per_GPa": null, "kinetic_energy_and_motion": "O 95%; stretches P–O antisymmetrically"}, {"frequency_cm-1": 1098, "symmetry": "Bu", "allowed_in": "infrared", "gruneisen_parameter": null, "slope_cm-1_per_GPa": null, "kinetic_energy_and_motion": "O 75%, P 25%; stretches P–O antisymmetrically"}, {"frequency_cm-1": 1102, "symmetry": "Ag", "allowed_in": "Raman", "gruneisen_parameter": null, "slope_cm-1_per_GPa": null, "kinetic_energy_and_motion": "O 60%, P 40%; stretches P–O antisymmetrically"}, {"frequency_cm-1": 1112, "symmetry": "Bu", "allowed_in": "infrared", "gruneisen_parameter": null, "slope_cm-1_per_GPa": null, "kinetic_energy_and_motion": "O 72%, P 27%; stretches P–O antisymmetrically"}, {"frequency_cm-1": 1119, "symmetry": "Au", "allowed_in": "infrared", "gruneisen_parameter": null, "slope_cm-1_per_GPa": null, "kinetic_energy_and_motion": "O 60%, P 40%; stretches P–O antisymmetrically"}, {"frequency_cm-1": 1163, "symmetry": "Bg", "allowed_in": "Raman", "gruneisen_parameter": null, "slope_cm-1_per_GPa": null, "kinetic_energy_and_motion": "O 62%, P 38%; stretches P–O antisymmetrically"}], "bulk_modulus_GPa": 22, "percent_change_of_axes_for_1_percent_of_volume": {"a": 0.53, "b": 0.03, "c": 0.6}}, "ground_state": {"method": "r²SCAN", "program": "dft", "energy_above_hull_meV_per_atom": 16, "magnetic_order": "none"}, "notes_on_the_results": {"notes": ["An imaginary frequency means that in r²SCAN the crystal would distort along that vibration. Moving the atoms along the vibration at 88i cm⁻¹ would lower the space group to Pc.", "No shift counts as a value, since the structure is unstable as calculated.", "Its harmonic spectrum, by frozen waves, has a mode of 88i cm⁻¹ at Γ, so the crystal may distort at 0 K, and all of this is for the undistorted structure.", "The remaining notes are on the crystal's structure and ground state.", "The crystal lies 16 meV per atom above another structure of this formula, a measured one (COD 4000542) in space group P-1."]}, "run_times": {"this_property": ["r²SCAN relaxation in a fixed cell, 9 runs (22 atoms, 120 k-points): from 17 s (3 steps) to 35 s (6 steps) on 16 vCPUs (AMD EPYC), summing to 3.8 min.", "r²SCAN DFPT Γ-point phonons with their ground state, 3 runs (22 atoms, 36 k-points): 34 to 88 s each on 16 vCPUs, summing to 2.8 min.", "Together these used 1.8 vCPU-hours."]}}